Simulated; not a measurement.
{"formula": "ScRuPtZn", "space_group": "Pmmm", "property": "Mössbauer parameters", "of": {"nucleus": "99Ru"}, "method": {"name": "r²SCAN", "program": "dft", "known_error": "In our tests its isomer shifts missed 11 measured ones by 0.06 mm/s on average, of a range of 1.9."}, "notes": ["The parameters are for atoms at rest. Velocities are for the γ ray of 89.4 keV. The coupling is eQVzz, for the excited level's tabulated quadrupole moment Q of +231 mb (Stone, IAEA, INDC(NDS)-0833, 2021).", "The isomer shift is against Ru metal, from the density at the nucleus by a straight line that is fitted to the measured shifts of 11 sites. Four of those are complex ions, which we calculated in salts of our own choice. We haven't compared this nucleus's calculated couplings with measured ones.", "Spin–orbit coupling is left out, which can move the gradients at and beside Pt. In our tests it moved some heavy elements' by next to nothing, and Bi's in Bi₂Se₃ by over half."], "structure": {"cell": {"a": 3.369, "b": 4.188, "c": 4.28}, "sites": [["Sc", "1a", 0, 0, 0], ["Ru", "1f", 0.5, 0.5, 0], ["Pt", "1d", 0.5, 0, 0.5], ["Zn", "1g", 0, 0.5, 0.5]], "relaxed_in": "r²SCAN", "starting_structure": "a calculated one from the Alexandria database"}, "values": {"sites": {"Ru": {"isomer_shift_mm_per_s": -0.46, "quadrupole_coupling_mm_per_s": -0.44, "Vzz_1e21_V_per_m2": -5.65, "asymmetry": 0.3, "Vzz_axis": "along c"}}}, "ground_state": {"method": "r²SCAN", "program": "dft", "energy_above_hull_meV_per_atom": 53, "magnetic_order": "none"}, "notes_on_the_results": {"notes": ["By Löwdin's projections, Ru's d orbitals hold 7.74 electrons, and dxy + dx²−y² − (dxz + dyz)/2 − dz² is 0.00, with z along the axis of Vzz. These counts move charge from anions to cations, so they compare only between sites with like neighbours, and to about 0.03 electron. A positive imbalance makes Vzz more positive, but uneven p orbitals, which aren't counted, often outweigh it."]}, "run_times": {"this_property": ["r²SCAN single point with electric field gradients, 2 runs (4 atoms): 16 s (6,240 k-points) and 24 s (16,416 k-points) on 16 vCPUs (AMD EPYC).", "r²SCAN single point (4 atoms, 3,388 k-points): 36 s on 4 vCPUs (AMD EPYC).", "Together these used 13 vCPU-minutes."]}}